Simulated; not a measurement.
{"formula": "BaLa2CdO5", "space_group": "I4/mcm", "property": "Bader charges", "method": {"name": "r²SCAN, with Bader's analysis of the density", "program": "our DFT code", "known_error": "In our tests on over 100 crystals, our DFT code's and VASP's mean charges of an element differed by 0.01 e in the median, and by about 0.3 e at most, in perchlorates, where our DFT code's match a calculation with all the electrons."}, "notes": ["Sites are numbered by element in the order of the structure's list, and are given only where an element's atoms differ by 0.05 e or more.", "A Bader charge is not an oxidation state: in a salt it's usually smaller, and in an alloy it also counts how the atoms share the space.", "Our own script averages the atoms' charges, and gives any maximum of the density on a bond between two like atoms of a non-metal or metalloid to those atoms.", "The remaining notes are on the crystal's structure and ground state.", "The gap in r²SCAN is typically 20 to 30% too narrow, by our tests."], "values": {"mean_charges_e": {"Ba": 1.56, "La": 2.07, "Cd": 1.11, "O": -1.36}, "charges_of_unlike_sites_e": {"O1": -1.4, "O2": -1.35}, "mean_basin_volumes_Å3": {"Ba": 24.2, "La": 17.8, "Cd": 16.0, "O": 14.4}}, "structure": {"cell": {"a": 6.942, "c": 12.258}, "sites": [["Ba", "4a", 0, 0, 0.25], ["La", "8h", 0.1744, 0.6744, 0], ["Cd", "4b", 0, 0.5, 0.25], ["O", "4c", 0, 0, 0], ["O", "16l", 0.1546, 0.6546, 0.3726]], "relaxed_in": "r²SCAN", "starting_structure": "a calculated one from the Alexandria database"}, "ground_state": {"method": "r²SCAN", "program": "our DFT code", "energy_above_hull_meV_per_atom": 52, "magnetic_order": "none"}, "run_times": {"this_property": ["Our DFT code, r²SCAN single point with Bader charges (18 atoms, 147 k-points): 41 s on 4 vCPUs (Intel Xeon)."]}}